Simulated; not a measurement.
{"formula": "Au3ZrTe4", "space_group": "P-43m", "property": "optical response and colour of a metal", "method": {"name": "r²SCAN+rVV10", "program": "dft", "known_error": "In our tests on 21 metals, its reflectance near 633 nm missed the measured one by 4 percentage points in the median, but by 19 to 28 in copper, TiN and AuAl₂, and in an earlier test by 38 in VN."}, "notes": ["The spectrum is that of independent particles, without local fields or spin–orbit coupling. The free electrons' damping isn't calculated, but taken as 0.1 eV. The transitions between bands are smeared by 0.1 eV, and their lifetimes, which would smooth peaks and dips, are left out.", "A reflectance is a flat surface's at normal incidence, and the colour is that of its mirror reflection in daylight. They and ε are means over polarisations. The film is free-standing and has that mean ε, and the sunlight is AM1.5G. The sphere is far smaller than the wavelength, and a value for a range is a mean over photon energy. The dip is the lowest clear local minimum from 390 to 750 nm, and its place is only rough.", "r²SCAN+rVV10 puts the filled d bands of Au too high, so any transitions from them begin too low, in a true metal by some tenths of an eV.", "The lowest plasmon is taken as the first energy at which ε₁ rises through zero with an ε₂ under 2, or under 5 if that zero is sharp. The strongest peak of energy loss can lie far higher. Over 8 eV ε₁ often grazes zero, so the plasmon can be many eV wide, and another zero could have counted. Its energy hasn't been tested against measurement."], "values": {"unscreened_plasma_energy_of_free_electrons_eV": 2.69, "lowest_plasmon_eV": 13.26, "interband_onset_eV": null, "reflectance_percent": {"450 nm": 35, "550 nm": 40, "633 nm": 35, "650 nm": 33}, "permittivity_at_633_nm": {"ε1": 14, "ε2": 3.8}, "dip_in_reflectance": {"wavelength_nm": 420, "reflectance_percent": 34}, "interband_ε2": {"0.5 eV": 14, "0.75 eV": 8.0, "1 eV": 3.7, "1.25 eV": 1.5, "1.5 eV": 1.0, "2 eV": 4.7, "3 eV": 8.7, "5 eV": 6.2}, "colour_CIELAB": {"L*": 68, "a*": -4, "b*": 3, "C*": 5}, "sunlight_absorbed_by_an_opaque_piece_percent": 67, "daylight_through_a_10_nm_film_percent": 37, "absorption_of_a_small_sphere_in_water_um2_per_um3": {"400 to 700 nm": 9.7, "700 to 1350 nm": 5.9}, "mean_interband_ε2_from_800_to_2500_nm": 5.3}, "structure": {"cell": {"a": 6.167}, "sites": [["Au", "3c", 0, 0.5, 0.5], ["Zr", "1b", 0.5, 0.5, 0.5], ["Te", "4e", 0.2334, 0.2334, 0.2334]], "relaxed_in": "r²SCAN+rVV10", "starting_structure": "a guess, made by putting other elements into a known structure and scaling its cell"}, "ground_state": {"method": "r²SCAN+rVV10", "program": "dft", "energy_above_hull_meV_per_atom": 52, "magnetic_order": "none"}, "notes_on_the_results": {"notes": ["The mean ε₁ first rises through zero at 1.02 eV, but with an ε₂ of 4.2 that is too damped to count as a plasmon. With such a loss a zero counts only if its width is under a fifth of its energy, and this one's width is 0.48 eV. The lowest zero that is sharp, or has little loss, is the plasmon at 13.26 eV.", "Up to 8 eV, the mean ε₂ of the transitions between bands has local peaks of 15 at 0.6 eV, 11 at 2.5 eV, 11 at 3.9 eV and 7.2 at 7.1 eV. It is already over 1 at 0.3 eV, the lowest energy that is looked at, so no onset is given. A clear window, in which it stays under 1 just above the plasmon, is looked for only where the plasmon lies under 5 eV.", "Between 0.5 and 5 eV, a small sphere of it in water absorbs with its most prominent peak at 0.93 eV, where its cross-section for each volume is 17 μm² per μm³ and ε is −1.8 + 5.2i. By 5 eV that cross-section has risen further, to 55. The sphere's plasmon needs ε₁ near −3.5 and a small ε₂."]}, "run_times": {"this_property": ["r²SCAN+rVV10 single point with independent-particle optics (8 atoms, 256 k-points, 136 bands, k·p interpolation between the k-points): 50 s on 4 vCPUs (AMD EPYC)."]}}